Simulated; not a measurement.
{"material": "Cr₃Ge on GaN(0001)", "family": "contacts to nitride semiconductors", "design": {"semiconductor": "GaN", "face": "(0001)", "contact": "Cr3Ge"}, "name": "Cr₃Ge on GaN(0001)", "semiconductor": "GaN", "semiconductor_face": "(0001)", "contact": "Cr3Ge", "contact_structure": "A15", "contact_space_group": "Pm-3n", "spin": "none, so any magnetic order is left out", "terminating_element": null, "segregated_element": null, "method": "Periodic cells of alternating semiconductor and contact, each with two interfaces and its own orientation of the contact, which takes the strain. The learned potential PET-MAD chose each cell's endings and arrangement. Our DFT code then relaxed all but the semiconductor's middle in r²SCAN (PAW, 480 eV). A barrier joins r²SCAN's Fermi level to the bulk's HSE06 band edges through the electrostatic potential in that middle, with spin–orbit coupling in the valence edge. It is the named face's, and the interface energy is the mean of that face's and the opposite one's. The interface energy is against the bulk semiconductor and the strained contact, whose strain energy is the learned potential's, at the chemical potentials given, which are in the middle of any range that is left free, and against the pure element for any added atoms. That with no reservoir has each cell at the potentials that favour it least, of those that the two crystals allow. A relaxation has settled once its forces are under 0.12 eV/Å and the next step promises under 0.03 eV, or once they are under 0.35 eV/Å and two steps have gained under 0.03 eV.", "check_against_measurements": {"summary": "This method failed its comparison with measurements on such contacts. Against published electron barriers of 13 contacts on GaN and AlN, it was 1.16 eV off (root mean square), though studies of n-type and p-type layers differ by more than that among themselves. Within one study, the difference between two contacts was 1.00 eV off, which is worse than the 0.42 eV of predicting none. AlGaN₂, BN, most compounds and interface energies are unchecked. That comparison came before the search was made to favour stoichiometric faces, and a rerun of most of its cases was still worse than predicting none. The calculated gaps of GaN and AlN are 3.15 and 5.61 eV, against a measured 3.43 (Liu et al., MRS Proceedings) and 6.02 (Physical Review B 82, 075208, 2010). So these values are this method's, and aren't known to be a real contact's.", "properties": {}}, "notes": ["with one cell, the barrier is that of the arrangement found, and another search could give a different one", "on this polar face the barrier is rough, as the potential's slope in the semiconductor's middle is followed in a straight line to the face", "every interface is clean and at 0 K; the search lets the outer 3 to 4 Å of each crystal mix, which for a reactive metal can take up most or all of the contact, as that may be only 11 Å thick", "the search is short and can miss the lowest arrangement, and the barriers have no image lowering or band bending", "the k-mesh is shifted to leave out the zone's centre, so states at a band's very edge aren't sampled; a negative barrier means that the Fermi level lies in the band, and its size is rough", "VASP supplied the band edges' small steps from the k-mesh to the true extrema, and the spin–orbit shift", "in choosing the cells, any more or less N than a stoichiometric face has was priced at whichever end of the semiconductor's range of chemical potentials favours it least", "the search could add or remove outer atoms, so the element that meets the contact needn't be the one that usually ends this face"], "electron_barrier_eV": 0.59, "hole_barrier_eV": 2.56, "hse06_band_gap_eV": 3.15, "interface_energy_J_per_m2": 1.94, "interface_energy_with_no_reservoir_J_per_m2": 2.14, "values_are": "means over the cells", "cells_without_a_result": 0, "barrier_standard_error_eV": 0.27, "barrier_standard_error_is": "from the 0.27 eV by which such a contact's cells usually scatter", "chemical_potentials_against_the_elements_eV": {"Ga": -0.65, "N": -0.65, "Cr": -0.07, "Ge": -0.22}, "cells": [{"contact_face": "(111)", "contact_strains_percent": [-0.8, -0.8], "area_angstrom2": 35.2, "formula": "Cr27Ga36Ge10N37", "electron_barrier_eV": 0.59, "hole_barrier_eV": 2.56, "interface_energy_J_per_m2": 1.94, "rough_electron_barrier_at_the_opposite_face_eV": 0.76, "k_mesh": [6, 6, 1], "largest_force_eV_per_angstrom": 0.056, "relaxation_settled": true, "thickest_mixed_layer_angstrom": 0.0, "contact_atoms": 37, "contact_atoms_over_3.6_angstrom_from_the_semiconductors": 24, "structure_from_the_learned_potential": {"lattice_angstrom": [[6.377, 0.0, 0.0], [-3.188, 5.523, 0.0], [-4.027, 2.63, 36.95]], "species": ["Ge", "Cr", "Cr", "Cr", "Ge", "Cr", "Cr", "Cr", "Ge", "N", "N", "N", "N", "Ga", "Ga", "Ga", "Ga", "N", "N", "N", "N", "Ga", "Ga", "Ga", "Ga", "N", "N", "N", "N", "Ga", "Ga", "Ga", "Ga", "N", "N", "N", "N", "Ga", "Ga", "Ga", "Ga", "N", "N", "N", "N", "Ga", "Ga", "Ga", "Ga", "N", "N", "N", "N", "Ga", "Ga", "Ga", "Ga", "N", "N", "N", "N", "Ga", "Ga", "Ga", "Ga", "N", "N", "N", "N", "Ga", "Ga", "Ga", "Ga", "N", "N", "N", "N", "Ga", "Ga", "Ga", "Ga", "N", "Ge", "Cr", "Cr", "Cr", "Ge", "Cr", "Cr", "Cr", "Ge", "Cr", "Cr", "Cr", "Ge", "Cr", "Cr", "Cr", "Ge", "Cr", "Cr", "Cr", "Ge", "Cr", "Cr", "Cr", "Ge", "Cr", "Cr", "Cr"], "cartesian_positions_angstrom": [[1.598, 0.919, -14.852], [3.156, 2.691, -14.114], [-0.836, 4.211, -14.112], [-0.714, 1.377, -14.103], [1.595, 4.593, -13.532], [0.559, 0.027, -12.631], [2.896, 0.487, -12.634], [1.356, 2.239, -12.622], [4.785, 2.766, -12.382], [-3.138, 5.495, -10.747], [3.196, 0.057, -10.748], [1.554, 2.731, -10.743], [-1.588, 2.764, -10.529], [1.597, 4.601, -10.169], [-1.549, 4.64, -10.012], [0.015, 1.79, -10.01], [3.146, 1.857, -10.007], [1.597, 4.602, -8.172], [-1.581, 4.611, -8.087], [0.004, 1.829, -8.085], [3.18, 1.847, -8.084], [3.181, 5.509, -7.454], [1.589, 2.778, -7.453], [3.209, 0.0, -7.453], [-1.591, 2.764, -7.449], [-0.002, -0.004, -5.513], [4.784, 2.762, -5.511], [0.007, 5.523, -5.513], [1.593, 2.766, -5.513], [1.596, 4.603, -4.856], [3.189, 1.843, -4.864], [-1.591, 4.604, -4.864], [0.001, 1.84, -4.864], [1.594, 4.602, -2.917], [3.188, 1.841, -2.917], [-1.594, 4.602, -2.917], [0.0, 1.841, -2.917], [0.0, 0.0, -2.277], [4.783, 2.761, -2.277], [0.0, 5.522, -2.277], [1.594, 2.761, -2.277], [0.0, 0.0, -0.32], [4.783, 2.761, -0.32], [0.0, 5.522, -0.32], [1.594, 2.761, -0.32], [1.594, 4.602, 0.32], [3.188, 1.841, 0.32], [-1.594, 4.602, 0.32], [0.0, 1.841, 0.32], [1.594, 4.602, 2.277], [3.188, 1.841, 2.277], [-1.594, 4.602, 2.277], [0.0, 1.841, 2.277], [0.0, 0.0, 2.917], [4.783, 2.761, 2.917], [0.0, 5.522, 2.917], [1.594, 2.761, 2.917], [0.001, 0.002, 4.885], [4.785, 2.758, 4.878], [-0.007, 5.521, 4.882], [1.592, 2.762, 4.877], [1.592, 4.602, 5.492], [3.188, 1.845, 5.492], [-1.598, 4.593, 5.503], [0.002, 1.845, 5.508], [3.187, 1.85, 7.454], [1.587, 4.607, 7.456], [0.006, 1.848, 7.489], [-1.606, 4.578, 7.486], [3.18, 0.015, 8.045], [6.364, 0.002, 8.059], [4.773, 2.729, 8.114], [1.612, 2.774, 8.103], [3.149, 0.032, 9.991], [1.636, 2.801, 10.056], [6.367, -0.0, 10.058], [4.777, 2.709, 10.162], [-1.597, 4.584, 10.458], [1.552, 4.632, 10.667], [0.07, 1.848, 10.689], [3.142, 1.818, 10.932], [0.602, 1.734, 12.533], [0.789, 5.416, 12.925], [2.258, 1.735, 13.521], [-0.008, 0.384, 13.686], [-0.024, 3.061, 13.705], [3.915, 3.528, 14.128], [-0.836, 5.448, 14.813], [1.502, 3.967, 14.89], [4.806, 1.206, 14.897], [0.781, 1.702, 15.661], [-0.879, 3.537, 16.218], [3.189, 4.898, 16.239], [3.156, 2.204, 16.24], [0.751, 5.39, 16.857], [1.554, 0.3, 17.553], [-0.847, 1.714, 17.551], [1.569, 3.098, 17.557], [3.947, 3.541, 18.236], [2.338, 5.385, 18.872], [3.162, 1.231, 18.876], [-0.035, 4.022, 18.877], [0.761, 1.705, 19.526], [4.746, 2.152, 20.178], [2.341, 3.552, 20.176], [-1.623, 4.934, 20.176], [0.76, 5.388, 20.888], [2.36, 1.687, 21.507], [-0.022, 3.102, 21.509], [-0.062, 0.328, 21.512]]}, "structure_relaxed_in_r2scan": {"lattice_angstrom": [[6.377, 0.0, 0.0], [-3.188, 5.523, 0.0], [-3.976, 2.608, 37.012]], "species": ["Ge", "Cr", "Cr", "Cr", "Ge", "Cr", "Cr", "Cr", "Ge", "N", "N", "N", "N", "Ga", "Ga", "Ga", "Ga", "N", "N", "N", "N", "Ga", "Ga", "Ga", "Ga", "N", "N", "N", "N", "Ga", "Ga", "Ga", "Ga", "N", "N", "N", "N", "Ga", "Ga", "Ga", "Ga", "N", "N", "N", "N", "Ga", "Ga", "Ga", "Ga", "N", "N", "N", "N", "Ga", "Ga", "Ga", "Ga", "N", "N", "N", "N", "Ga", "Ga", "Ga", "Ga", "N", "N", "N", "N", "Ga", "Ga", "Ga", "Ga", "N", "N", "N", "N", "Ga", "Ga", "Ga", "Ga", "N", "Ge", "Cr", "Cr", "Cr", "Ge", "Cr", "Cr", "Cr", "Ge", "Cr", "Cr", "Cr", "Ge", "Cr", "Cr", "Cr", "Ge", "Cr", "Cr", "Cr", "Ge", "Cr", "Cr", "Cr", "Ge", "Cr", "Cr", "Cr"], "cartesian_positions_angstrom": [[1.581, 0.911, -14.882], [3.168, 2.637, -14.154], [-0.897, 4.213, -14.144], [-0.698, 1.432, -14.15], [1.588, 4.605, -13.549], [0.564, 0.033, -12.657], [2.857, 0.503, -12.643], [1.371, 2.228, -12.639], [4.77, 2.773, -12.403], [-3.137, 5.479, -10.749], [3.194, 0.072, -10.742], [1.536, 2.731, -10.742], [-1.595, 2.764, -10.535], [1.591, 4.602, -10.177], [-1.545, 4.642, -10.024], [0.006, 1.776, -10.029], [3.133, 1.868, -10.016], [1.595, 4.601, -8.161], [-1.58, 4.608, -8.079], [0.0, 1.825, -8.082], [3.179, 1.85, -8.074], [3.182, 5.506, -7.465], [1.584, 2.774, -7.464], [3.207, 0.001, -7.463], [-1.591, 2.762, -7.461], [-0.004, -0.004, -5.509], [4.781, 2.763, -5.506], [0.004, 5.524, -5.508], [1.588, 2.767, -5.509], [1.592, 4.603, -4.865], [3.185, 1.844, -4.874], [-1.594, 4.604, -4.873], [-0.003, 1.84, -4.873], [1.594, 4.602, -2.917], [3.188, 1.841, -2.917], [-1.594, 4.602, -2.917], [0.0, 1.841, -2.917], [0.0, 0.0, -2.277], [4.783, 2.761, -2.277], [0.0, 5.522, -2.277], [1.594, 2.761, -2.277], [0.0, 0.0, -0.32], [4.783, 2.761, -0.32], [0.0, 5.522, -0.32], [1.594, 2.761, -0.32], [1.594, 4.602, 0.32], [3.188, 1.841, 0.32], [-1.594, 4.602, 0.32], [0.0, 1.841, 0.32], [1.594, 4.602, 2.277], [3.188, 1.841, 2.277], [-1.594, 4.602, 2.277], [0.0, 1.841, 2.277], [0.0, 0.0, 2.917], [4.783, 2.761, 2.917], [0.0, 5.522, 2.917], [1.594, 2.761, 2.917], [-0.007, 0.007, 4.874], [4.777, 2.764, 4.868], [-0.016, 5.529, 4.872], [1.584, 2.768, 4.87], [1.582, 4.61, 5.5], [3.18, 1.852, 5.501], [-1.607, 4.599, 5.512], [-0.008, 1.849, 5.515], [3.18, 1.858, 7.447], [1.574, 4.619, 7.447], [-0.003, 1.853, 7.477], [-1.613, 4.586, 7.475], [3.168, 0.026, 8.073], [6.355, 0.005, 8.076], [4.765, 2.737, 8.134], [1.603, 2.785, 8.115], [3.13, 0.047, 10.006], [1.617, 2.819, 10.045], [6.354, 0.003, 10.046], [4.77, 2.716, 10.144], [-1.61, 4.587, 10.499], [1.537, 4.644, 10.7], [0.063, 1.852, 10.686], [3.117, 1.838, 10.964], [0.606, 1.696, 12.514], [0.849, 5.342, 12.979], [2.295, 1.739, 13.539], [0.09, 0.351, 13.709], [0.022, 3.002, 13.712], [3.974, 3.494, 14.178], [-0.789, 5.454, 14.836], [1.544, 3.938, 14.938], [4.852, 1.164, 14.92], [0.81, 1.673, 15.675], [-0.83, 3.516, 16.259], [3.221, 4.87, 16.287], [3.18, 2.163, 16.256], [0.79, 5.368, 16.876], [1.584, 0.274, 17.573], [-0.808, 1.69, 17.574], [1.603, 3.077, 17.584], [3.986, 3.513, 18.248], [2.383, 5.359, 18.905], [3.195, 1.215, 18.909], [0.006, 4.001, 18.899], [0.792, 1.678, 19.567], [4.782, 2.142, 20.196], [2.376, 3.512, 20.202], [-1.593, 4.905, 20.205], [0.804, 5.367, 20.902], [2.401, 1.666, 21.551], [0.018, 3.077, 21.574], [-0.008, 0.302, 21.571]]}}], "notes_on_the_results": {"notes": ["the search could add or remove atoms at the chemical potentials given, as if from a reservoir, and the interface energy includes what that gained; had the two crystals been their only source, with pure elements left over, the same cells would give 2.14 J/m², or less if those elements reacted in turn"]}, "run_times": ["structure search with the learned potential PET-MAD (110 atoms): 621 s on 16 vCPUs (AMD EPYC).", "r²SCAN relaxation in our DFT code (110 atoms): 171 s on 16 vCPUs (AMD EPYC).", "r²SCAN single point in our DFT code (110 atoms): 578 s on 16 vCPUs (AMD EPYC)."]}